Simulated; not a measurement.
{"formula": "Li10N3Br", "space_group": "P-6m2", "property": "surface energy and band edges", "of": {"face": "(2 1 -3 0)", "terminations": ["Li, with Li at 0.26 Å and LiN at 0.57 Å beneath it as cut", "LiNBr, with 2 Li at 0.32 Å beneath it as cut"]}, "method": {"name": "r²SCAN on a slab", "program": "dft"}, "notes": ["The cut breaks 10.7 Li–N (1.96 to 2.06 Å) and 2.7 Li–Br (2.88 Å) bonds per nm², besides 8.0 Li–Br (3.42 Å) contacts, for the two new faces together.", "The slab's two sides differ, so its energy and stress are their means, and any pair of numbers is in the order of the terminations.", "The slab is bare and stoichiometric. A learned potential (PET-OMat) chose its cut.", "The remaining notes are on the crystal's structure and ground state.", "The gap in r²SCAN is typically 20 to 30% too narrow, by our tests."], "caution": "Some of these results are doubtful; see the notes after them.", "structure": {"cell": {"a": 7.363, "c": 3.846}, "sites": [["Li", "1a", 0, 0, 0], ["Li", "3j", 0.1653, 0.8347, 0], ["Li", "3j", 0.5547, 0.4453, 0], ["Li", "3k", 0.8415, 0.1585, 0.5], ["N", "3j", 0.8419, 0.1581, 0], ["Br", "1d", "1/3", "2/3", 0.5]], "relaxed_in": "r²SCAN", "starting_structure": "a calculated one from the Materials Project", "slab": {"atoms": 112, "thickness_A": 19.3, "surface_cell": {"a": 3.85, "b": 19.48, "gamma": 90.0}}}, "values": {"mean_surface_energy_J_per_m2": null, "ionisation_energy_eV": null, "electron_affinity_eV": null}, "ground_state": {"method": "r²SCAN", "program": "dft", "energy_above_hull_meV_per_atom": 0, "magnetic_order": "none"}, "notes_on_the_results": {"notes": ["Those differ slightly, which adds to the error of any difference between the runs, and can by itself fail a check.", "As cut, the slab has an electric field inside, from a polar cut or from charge that passes between its sides, and it wasn't relaxed. Another termination of this face needn't have one. Such a field tilts a slab's levels, and makes its energy depend on its thickness. So its figures are unreliable, and none is given as a value."], "on_the_method": {"known_error": "None applies, since it gives no value."}}, "run_times": {"this_property": ["The learned potential PET-OMat, first guess at the structure, which DFT may not use (14 atoms): 9 s on 4 vCPUs (Intel Xeon).", "The learned potential PET-OMat, screening and relaxations of candidate slabs, 6 runs (at most 128 atoms): from 87 s (1 face) to 6.9 min (10 faces) on 16 vCPUs, summing to 17 min.", "r²SCAN single point (42 atoms, 18 k-points, cell with vacuum): 95 s on 4 vCPUs (Intel Xeon).", "r²SCAN single point (42 atoms, 120 k-points, cell with vacuum): 66 s on 16 vCPUs (AMD EPYC).", "r²SCAN single point, 8 runs: from 6 s (14 atoms, 63 k-points) to 25 s (28 atoms, 48 k-points) on 4 vCPUs (Intel Xeon), summing to 1.9 min.", "r²SCAN single point, 26 runs: from 7 s (14 atoms, 1,088 k-points) to 4.5 min (168 atoms, 35 k-points, cell with vacuum) on 16 vCPUs, summing to 27 min.", "r²SCAN single point with band energies (14 atoms, 54 k-points, bands at 1 k-point): 6 s on 4 vCPUs (Intel Xeon).", "HSE06 single point (14 atoms, 54 k-points): 8 s on 16 vCPUs (AMD EPYC).", "Together these used 12 vCPU-hours.", "These runs were for 10 cuts of its faces together."]}}